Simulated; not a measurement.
{"formula": "La5Zr3N8", "space_group": "R-3m", "property": "optical response and colour of a metal", "method": {"name": "r²SCAN", "program": "dft", "known_error": "In our tests on 21 metals, its reflectance near 633 nm missed the measured one by 4 percentage points in the median, but by 19 to 28 in copper, TiN and AuAl₂, and in an earlier test by 38 in VN."}, "notes": ["The spectrum is that of independent particles, without local fields or spin–orbit coupling. The free electrons' damping isn't calculated, but taken as 0.1 eV. The transitions between bands are smeared by 0.1 eV, and their lifetimes, which would smooth peaks and dips, are left out.", "A reflectance is a flat surface's at normal incidence, and the colour is that of its mirror reflection in daylight. They and ε are means over polarisations. The film is free-standing and has that mean ε, and the sunlight is AM1.5G. The sphere is far smaller than the wavelength, and a value for a range is a mean over photon energy. The dip is the lowest clear local minimum from 390 to 750 nm, and its place is only rough.", "r²SCAN misplaces the f levels of La, so the transitions from or to them are unreliable.", "The lowest plasmon is taken as the first energy at which ε₁ rises through zero with an ε₂ under 2, or under 5 if that zero is sharp. The strongest peak of energy loss can lie far higher."], "values": {"unscreened_plasma_energy_of_free_electrons_eV": 4.56, "least_unscreened_plasma_energy_over_polarisations_eV": 4.4, "polarisation_of_plasmon_and_onset": "none, as they are those of the mean ε", "lowest_plasmon_eV": 1.7, "interband_onset_eV": null, "width_of_clear_window_above_plasmon_eV": 0.0, "reflectance_percent": {"450 nm": 23, "550 nm": 16, "633 nm": 10, "650 nm": 9}, "permittivity_at_633_nm": {"ε1": 2.3, "ε2": 1.8}, "dip_in_reflectance": {"wavelength_nm": 650, "reflectance_percent": 9}, "interband_ε2": {"0.5 eV": 16, "0.75 eV": 5.0, "1 eV": 2.8, "1.25 eV": 1.7, "1.5 eV": 1.3, "2 eV": 1.5, "3 eV": 4.3, "5 eV": 5.3}, "colour_CIELAB": {"L*": 46, "a*": -6, "b*": -14, "C*": 15}, "sunlight_absorbed_by_an_opaque_piece_percent": 55, "daylight_through_a_10_nm_film_percent": 76, "width_of_hyperbolic_range_eV": 0.0, "absorption_of_a_small_sphere_in_water_um2_per_um3": {"400 to 700 nm": 10, "700 to 1350 nm": 27}, "mean_interband_ε2_from_800_to_2500_nm": 3.9}, "structure": {"cell": {"a": 6.989, "c": 17.656}, "sites": [["La", "3a", 0, 0, 0], ["La", "3b", 0, 0, 0.5], ["La", "9d", 0.5, 0, 0.5], ["Zr", "9e", 0.5, 0, 0], ["N", "6c", 0, 0, 0.2621], ["N", "18h", 0.1547, 0.8453, 0.5953]], "relaxed_in": "r²SCAN", "starting_structure": "a guess, made by putting other elements into a known structure and scaling its cell"}, "ground_state": {"method": "r²SCAN", "program": "dft", "energy_above_hull_meV_per_atom": 55, "magnetic_order": "none"}, "notes_on_the_results": {"notes": ["The free electrons' plasma energy is 4.56 eV (4.6 across c and 4.4 along c). With the transitions between bands, the lowest plasmon lies at 1.70 eV, where the mean ε₁ rises through zero and ε₂, with the free electrons' part, is 1.9. By axis, the lowest plasmons are: none under 8 eV (a zero at 1.70 eV is too damped) across c and 1.71 eV along c.", "The mean ε₂ of the transitions between bands is already over 1 at 0.3 eV, the lowest energy that is looked at, so no onset is given. It is over 1 at the plasmon, so no clear window, in which it would stay under 1, opens there.", "At 633 nm, depending on the polarisation, it reflects 10% across c and 8% along c, a contrast of 2 points.", "Between 0.5 and 5 eV, a small sphere of it in water absorbs with its most prominent peak at 1.47 eV, where its cross-section for each volume is 78 μm² per μm³ and ε is −3.2 + 1.8i. The sphere's plasmon needs ε₁ near −3.5 and a small ε₂."]}, "run_times": {"this_property": ["r²SCAN single point with independent-particle optics (16 atoms, 320 k-points, 218 bands, k·p interpolation between the k-points): 2.8 min on 4 vCPUs (AMD EPYC)."]}}